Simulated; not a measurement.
{"formula": "Mg3PtAu2", "space_group": "P4/mmm", "property": "phonon-limited electrical resistivity", "method": {"name": "Harmonic phonons and their coupling to the electrons by linear response in r²SCAN, without spin–orbit coupling, and then the Boltzmann equation, whose result our own script scales to the converged plasma energy", "program": "dft", "known_error": "In our tests it gave 0.35 to 1.6 times the measured resistivities of 37 compounds, and typically 0.85 times."}, "notes": ["The mesh of phonons stands for a supercell 13 Å wide. The electrons' smearing of 0.4 eV, with which the phonons were calculated, can hide a weak charge-density wave. For the sums over the Fermi surface, the phonons and their coupling were interpolated onto a much denser mesh.", "The resistivity that is given without an axis is the inverse of the conductivity's mean over directions, the mean free path is a mean too, and the plasma energy a root mean square.", "Spin–orbit coupling is left out, which may matter with Pt and Au.", "In our tests on 20 superconductors, λ in r²SCAN was typically 1.5 times the value inferred from experiment."], "values": {"resistivity_300K_microohm_cm": 6.7, "resistivity_by_axis_300K_microohm_cm": {"a": 6.3, "c": 7.7}, "resistivity_rise_300K_percent_per_K": 0.34, "resistivity_77K_microohm_cm": 1.5, "resistivity_of_8nm_wire_along_best_of_three_axes_300K_microohm_cm": 15, "current_weighted_mean_free_path_300K_nm": 16, "drude_lifetime_300K_fs": 12, "electronic_thermal_conductivity_by_wiedemann_franz_300K_W_per_m_K": 110, "plasma_energy_eV": 7.7, "plasma_energy_by_axis_eV": {"a": 8.0, "c": 7.1}, "root_mean_square_fermi_speed_1e6_m_per_s": 1.16, "states_of_both_spins_at_fermi_level_per_eV_per_atom": 0.28, "electron_phonon_coupling_lambda": 0.33, "transport_electron_phonon_coupling": 0.37, "phonon_energy_below_which_half_of_the_transport_coupling_lies_meV": 7.3, "phonon_energy_below_which_half_of_the_resistivity_at_77K_lies_meV": 7.1}, "structure": {"cell": {"a": 3.186, "c": 9.939}, "sites": [["Mg", "1a", 0, 0, 0], ["Mg", "2g", 0, 0, 0.3446], ["Pt", "1d", 0.5, 0.5, 0.5], ["Au", "2h", 0.5, 0.5, 0.1731]], "relaxed_in": "r²SCAN", "starting_structure": "a calculated one from the Alexandria database"}, "ground_state": {"method": "r²SCAN", "program": "dft", "energy_above_hull_meV_per_atom": 9, "magnetic_order": "none"}, "notes_on_the_results": {"notes": ["In μΩ cm, the resistivity is 1207 times the transport coupling, λ_tr, over the square of the plasma energy in eV, times 0.98 for how fully 300 K excites the phonons, and times 0.92 for the rest: the current favours the states that scatter least, and the bands change within kT of the Fermi level. The rise with temperature and the value at 77 K are by Ziman's formula, which at 77 K lay 10 to 80% above the full Boltzmann equation in our tests.", "The wire is a square one along a, the best of three directions at right angles, whose walls scatter every electron diffusely. Wires in other directions may differ: in our two tests on cubic metals, they gave up to 7% more in NiAl, and about twice as much in ReO₃.", "The mean free path isn't scaled to the converged plasma energy, and its convergence with the mesh for the Fermi surface wasn't checked. With an eighth of the points on the mesh for the Fermi surface, the resistivity comes out 2% higher, and changes by up to 3% along single directions, and the wire's differs by 2%. The full mesh's density of states is within 3% of the converged one. The phonons' own mesh wasn't refined. At q = (0, 0, 0.5), q = (0.5, 0, 0.5) and q = (0.5, 0.5, 0.5) in the reciprocal axes of the cell that is given, where a distortion would double the primitive cell, the phonons are merely interpolated, so an instability there could be missed."]}, "run_times": {"this_property": ["r²SCAN single point, 2 runs (6 atoms): 5 s (100 k-points) and 15 s (864 k-points) on 4 vCPUs (Intel Xeon).", "r²SCAN relaxation (6 atoms, 384 k-points, 5 steps): 12 s on 4 vCPUs (Intel Xeon).", "r²SCAN relaxation (6 atoms, 864 k-points, 4 steps): 9 s on 16 vCPUs (Intel Xeon).", "r²SCAN DFPT electron–phonon coupling with its ground state, Boltzmann resistivity and Eliashberg equations (6 atoms, 432 k-points, 16-point q-mesh, 8,192-point fine k- and q-mesh): 14 min on 60 vCPUs (Intel Xeon).", "Together these used 14 vCPU-hours."]}}